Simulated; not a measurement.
{"formula": "YN", "space_group": "P6_3/mmc", "property": "relaxed structure and formation energy", "method": {"name": "r²SCAN", "program": "dft", "known_error": "On compounds other than oxides and halides in our tests, it missed measured formation enthalpies by 0.06 eV per atom and volumes by 1.6% on average. Its competing phases and elements may have used any of our builds. Put on one zero, their energies agreed within 0.13 meV per atom in nine of ten, but about one magnetic run in fifty ended in another state."}, "notes": ["A learned potential took the relaxation's first steps, and DFT finished it. No distortion of lower symmetry was looked for, except any that an order of spins or orbitals brings, so the crystal may be unstable against one.", "The hull is built from a list of measured and predicted phases of these elements, in the same method. Most of those were relaxed by a learned potential and then loosely by DFT, which in a few left the potential's cell as it was.", "In our tests the cohesive energies of 22 transition metals missed by 0.4 eV per atom on average, and a compound carries its elements' errors in proportion.", "The formation energy is relative to hcp Y (ferromagnetic in r²SCAN, unlike the real metal; the moments lower that metal by about 40 meV per Y atom) and N₂ molecules.", "The relaxed crystal is itself among the listed phases, one from the Materials Project.", "The gap in r²SCAN is typically 20 to 30% too narrow, by our tests."], "values": {"formation_energy_eV_per_atom": -1.854, "energy_above_hull_meV_per_atom": 105, "cohesive_energy_eV_per_atom": 6.31, "band_gap_eV": 1.11, "gap_is_direct": false, "least_direct_gap_eV": 1.37, "density_g_per_cm3": 4.98, "volume_Å3_per_atom": 17.15, "magnetic_order": "none", "dimensions_of_bonding": 3, "is_polar": false, "nearest_neighbours_Å": {"Y–N": 2.32}, "neighbours": {"Y": "5 N (3 at 2.32 and 2 at 2.45 Å) and 6 Y at 3.38 Å [YN₅ trigonal bipyramid]", "N": "5 Y (3 at 2.32 and 2 at 2.45 Å)"}, "lowest_mixture_of_other_formulas": [{"formula": "Y6N5", "space_group": "C2/m", "share_of_atoms": 0.917, "formation_energy_eV_per_atom": -1.771, "structure_is_from": "Alexandria"}, {"formula": "N2", "space_group": "Pa-3", "share_of_atoms": 0.083, "formation_energy_eV_per_atom": -0.016, "structure_is_from": "the Materials Project"}], "energy_above_that_mixture_meV_per_atom": -229}, "measured": ["Measured on YN (Fm-3m): band gap 1.5 eV.", "Measured on YN (Fm-3m): cohesive energy 1197 kJ/mol (heats of formation).", "Measured on YN (phase not stated): density 5.9 g/cm³ (theoretical density, cubic).", "Measured on YN (Fm-3m): density 5.89 g/cm³ (X-ray density).", "Measured on YN (Fm-3m): formation enthalpy -301 kJ/mol, or -1.56 eV/atom (298 K).", "Measured on YN (Fm-3m): formation enthalpy -301 kJ/mol (298 K).", "Measured on YN (cubic, Fm-3m): formation enthalpy -299.2 kJ/mol (298 K).", "Measured on YN (Fm-3m): smallest direct gap 1.45 eV (powder, optical absorption edge).", "Measured on YN (Fm-3m): volume 14.65 Å³/atom (diffraction)."], "structure": {"cell": {"a": 4.019, "c": 4.904}, "sites": [["Y", "2c", "1/3", "2/3", 0.25], ["N", "2d", "1/3", "2/3", 0.75]], "relaxed_in": "r²SCAN", "before_relaxation": {"source": "a calculated one from the Materials Project", "space_group": "P6_3/mmc", "cell": {"a": 4.04, "c": 4.93}, "sites": [["Y", "2c", "1/3", "2/3", 0.25], ["N", "2d", "1/3", "2/3", 0.75]]}}, "notes_on_the_results": {"notes": ["Through its 5 N, Y shares edges with 6 Y, and corners with 8 Y (Y–N–Y 120 to 180°).", "The crystal lies 105 meV per atom above another structure of this formula, a measured one (COD 1538753) in space group Fm-3m. That structure has a formation energy of −1.959 eV per atom and 14.7 Å³ per atom, and is listed with 2 atoms in its primitive cell. On its own mesh of k-points, that structure's gap is 0.6 eV in r²SCAN (a full calculation, which looks between those k-points, may find it up to 1 eV narrower, or closed).", "No moments survive from a start with parallel spins.", "The band gap is indirect, from Γ to K. The least direct gap lies at K."]}, "run_times": {"relaxation_and_ground_state": ["The learned potential PET-MAD, first guess at the structure, which DFT may not use (4 atoms): 12 s on 4 vCPUs (AMD EPYC).", "r²SCAN single point, 2 runs (4 atoms): 6 s (180 k-points, spin-polarised) and 8 s (648 k-points) on 4 vCPUs (AMD EPYC).", "r²SCAN relaxation (4 atoms, 180 k-points, 4 steps): 8 s on 4 vCPUs (AMD EPYC).", "r²SCAN single point with band energies, 3 runs (4 atoms, 180 k-points): from 5 s (bands at 89 k-points) to 7 s (bands at 8 k-points) on 4 vCPUs (AMD EPYC), summing to 18 s.", "Together these used 3.5 vCPU-minutes."]}}